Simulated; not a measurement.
{"title": "HCl replacing H on (*Si)₂(*SiH)SiH, on Si(100)-(2×1), with one H on each dimer atom", "sort": "exchange of an end group", "process": "chemical etching, by neutral molecules or atoms in a vacuum, with no ions, light or solvent", "equation": "(*Si)₂(*SiH)SiH + HCl(g) → (*Si)₂(*SiH)SiCl + H₂(g)", "notation": "A star marks an atom that is bound to the rest of the solid, a dot a dangling bond, and (g) one molecule or atom in the gas.", "surface": "Si(100)-(2×1), with one H on each dimer atom.", "molecules": ["HCl, hydrogen chloride"], "series": [{"series": "A molecule breaks one of a surface atom's bonds (the proton's relay: none; the surface: Si(100)-(2×1), with one H on each dimer atom; the site: 1; the bond: to H; the atom's end groups: H; the atom's bonds to the solid: 3)", "what_changes": "the etchant", "here": "HCl"}, {"series": "A molecule breaks one of a surface atom's bonds (the etchant: HCl; the proton's relay: none; the atom's end groups: H; the atom's bonds to the solid: 3; the kind of bond: an end group's)", "what_changes": "the surface and its site", "here": "Si(100)-(2×1), with one H on each dimer atom; site 1; (*Si)₂(*SiH)SiH; bond to H"}], "method": {"slab": "The slab was cut from the bulk crystal, with 7 atomic layers and an H-capped back. The lowest 2 layers and their H are held. For this record DFT relaxed all but the 32 held atoms of the slab's 80 (Si₅₆H₂₄), in a periodic cell of 10.87 by 10.87 Å at 90° (1.18 nm²) that is 25 Å high.", "dft": "Plane-wave PAW DFT in our DFT code, with a cutoff of 510 eV (around which the plane waves fade out), a 2×2 mesh of k-points shifted from Γ by 0.5 and 0.5 of a step, Gaussian smearing of 0.01 eV and a dipole correction. Each gas is one molecule in a box, at the same cutoff. Structures were converged on r²SCAN+rVV10's own forces, to 0.03 eV/Å unless a doubt says otherwise, by our optimiser, in which a learned potential only chooses the next point. Each energy is then a single point with a search for lower electronic states, magnetic ones included. The values in HSE06-D3(BJ), rev-vdW-DF2, RPBE and ωB97M-V are such single points on r²SCAN+rVV10's structures, and not those methods' own minima or saddles. RPBE has no dispersion term, so can put a state that dispersion binds, as it does a large adsorbed molecule, far too high. VASP 6.6.1 repeated r²SCAN+rVV10's single points, with its own PAW datasets and a cutoff of 600 eV.", "search": "Paths were searched with the potential PET-MAD (PET-MAD-S 1.6, learned from r²SCAN without spin), with D3(BJ) added. From 1 choice of reacting atoms it relaxed 111 poses with the bonds half made, tried to climb from 16 of them to saddles, and drove the bonds from 10 other starts, and found 26 paths, repeats included. 6 of the lowest paths were then tried in DFT. The record gives one that runs downhill from the gas if there is one, and otherwise the lowest, preferring those without side reactions. Each saddle has a negative curvature in DFT, and was followed down on both sides. A lower path, or another reaction altogether, may exist. Any barrier between the gas and the path's start wasn't searched for in DFT. Beside those counts, a second search from 40 new starts, with another learned potential, offered DFT two further paths. The path that is given came from it. The lowest product was also sought by a second search, from new starts.", "clusters": "A value “on a cluster” is the slab's in ωB97M-V, plus the named method's less ωB97M-V's on H11ClSi4, which is cut from each structure around the reacting atoms, with H on its 8 cut bonds. A gas is its own cluster. Those runs are our DFT code's, all-electron and scalar-relativistic, with the functionals in x2c-TZVPPall with added diffuse functions, and with no counterpoise correction. CCSD(T) is on restricted Hartree–Fock orbitals, with a frozen core and frozen natural orbitals, in x2c-TZVPPall, and MP2 adds the step to x2c-QZVPPall with diffuse functions, without extrapolating. Whatever the cluster leaves out, such as most of a molecule's binding by dispersion, stays the hybrid's. As a test of the cut, the change from r²SCAN+rVV10 to ωB97M-V in the barrier differs by 0.01 eV between cluster and slab, or 1% of that value.", "zero_point_terms": "They are harmonic, from the vibrations of 8 atoms at and around the reacting bonds, with all the others held.", "warnings": "The optimiser's points go through the program's interface for dynamics, which can warn of a trajectory's energy whenever the search jumps to an unrelated structure. A real change of electronic state at a given structure shows against its single point, and is then listed as a doubt."}, "known_errors": ["Where 17 saddles from the same search were set against experiments, mostly for small molecules on silicon and metals, r²SCAN+rVV10's energy from the gas was off by 0.38 eV on average (70% of their mean size), and too low in 16. Against seven measured activation energies of eliminations from silanes, halodisilanes and germanes in the gas, r²SCAN+rVV10 with zero-point terms was off by 0.18 eV on average (8%), and missed our mark on the changes between like reactions (0.28 eV off, or about 100% of their mean size). On those molecules ωB97M-V (7%) and CCSD(T) (5%) met our marks. The highest step of one atom's removal didn't predict the measured activation energies of eight whole etches of Si and SiO₂, and missed our mark. Three of those, all by halogens or their atoms, had a stage for which no path to a stable product was found, and the other five were off by 0.8 eV on average (about 80%).", "In a random 44 steps with a whole barrier, a harder search from another seed moved that by a mean 0.04 eV (3%), and lowered no highest saddle by over 0.05 eV, but in two it found only a barrier 0.3 or 0.5 eV (5 or 48%) higher. Of eight with a partial or stray path, it lowered one by 1.05 eV (75% of those barriers' mean). Of 11 with no barrier, it gave a saddle in one. ", "Energies are electronic ones, extrapolated to no smearing, with no zero-point, thermal or entropy terms and no spin–orbit coupling. They hold for this slab and coverage, and the slab's size wasn't varied for this case."], "doubts": ["This is the flat monohydride, whereas a wafer that was last cleaned in HF is rougher and richer in H."], "reacting_bonds": {"mechanism_searched": "The reacting Si atom gains Cl, and the H atom from which it parts gains H.", "site_and_mechanism": "directly", "bonds_to_form": ["Si49–Cl81", "H73–H82"], "bonds_to_break": ["Cl81–H82", "Si49–H73"]}, "outcome": "One saddle was found on the path.", "values": [{"quantity": "barrier", "definition": "The energy of the saddle less that of the path's start.", "eV": {"r²SCAN+rVV10": 1.22, "CCSD(T) on a cluster": 1.48, "HSE06-D3(BJ)": 1.27, "rev-vdW-DF2": 1.16, "RPBE": 1.41, "ωB97M-V": 1.37, "r²SCAN+rVV10 in VASP": 1.25}, "agreement": "The slab's 4 methods with dispersion span 0.21 eV, or 17% of r²SCAN+rVV10's value.", "zero_point_term_to_add_eV": {"r²SCAN+rVV10": -0.03}}, {"quantity": "saddle's energy from the gas", "definition": "The energy of the saddle less that of the reactants apart. It's negative where the saddle lies below the gas's level.", "eV": {"r²SCAN+rVV10": 1.06, "CCSD(T) on a cluster": 1.29, "HSE06-D3(BJ)": 1.05, "rev-vdW-DF2": 0.99, "RPBE": 1.55, "ωB97M-V": 1.18, "r²SCAN+rVV10 in VASP": 1.07}, "agreement": "The slab's 4 methods with dispersion agree on the sign, and span 0.19 eV, or 18% of r²SCAN+rVV10's value. RPBE, without dispersion, has the same sign as r²SCAN+rVV10.", "zero_point_term_to_add_eV": {"r²SCAN+rVV10": 0.0}}, {"quantity": "reverse barrier", "definition": "The energy of the saddle less that of the path's end.", "eV": {"r²SCAN+rVV10": 1.94, "CCSD(T) on a cluster": 2.12, "HSE06-D3(BJ)": 1.93, "rev-vdW-DF2": 1.89, "RPBE": 2.18, "ωB97M-V": 2.04, "r²SCAN+rVV10 in VASP": 1.94}, "agreement": "The slab's 4 methods with dispersion span 0.15 eV, or 8% of r²SCAN+rVV10's value.", "zero_point_term_to_add_eV": {"r²SCAN+rVV10": 0.02}}, {"quantity": "largest rise", "definition": "Each method's own largest rise from one state to a later one, between the reactants and the products, among the states that it calculated. In r²SCAN+rVV10 it's from the path's start to the saddle.", "eV": {"r²SCAN+rVV10": 1.22, "CCSD(T) on a cluster": 1.48, "HSE06-D3(BJ)": 1.27, "rev-vdW-DF2": 1.16, "RPBE": 1.55, "ωB97M-V": 1.37, "r²SCAN+rVV10 in VASP": 1.25}, "agreement": "The slab's 4 methods with dispersion span 0.21 eV, or 17% of r²SCAN+rVV10's value.", "zero_point_term_to_add_eV": {"r²SCAN+rVV10": -0.03}}, {"quantity": "adsorption energy", "definition": "The energy of the path's start less that of the reactants apart. It's negative where the gas binds, before it reacts. Only places near the reacting sites were searched.", "eV": {"r²SCAN+rVV10": -0.17, "CCSD(T) on a cluster": -0.18, "HSE06-D3(BJ)": -0.22, "rev-vdW-DF2": -0.17, "RPBE": 0.14, "ωB97M-V": -0.19, "r²SCAN+rVV10 in VASP": -0.17}, "agreement": "The slab's 4 methods with dispersion agree on the sign, and span 0.05 eV, or 29% of r²SCAN+rVV10's value. RPBE, without dispersion, has the opposite sign to r²SCAN+rVV10.", "zero_point_term_to_add_eV": {"r²SCAN+rVV10": 0.03}}, {"quantity": "reaction energy", "definition": "The energy of the products apart less that of the reactants apart. It's negative where the step releases energy. The surface after was relaxed from this path's end, and may not be in its lowest form.", "eV": {"r²SCAN+rVV10": -0.85, "CCSD(T) on a cluster": -0.77, "HSE06-D3(BJ)": -0.82, "rev-vdW-DF2": -0.85, "RPBE": -0.66, "ωB97M-V": -0.8, "r²SCAN+rVV10 in VASP": -0.84}, "agreement": "The slab's 4 methods with dispersion agree on the sign, and span 0.05 eV, or 6% of r²SCAN+rVV10's value. RPBE, without dispersion, has the same sign as r²SCAN+rVV10.", "zero_point_term_to_add_eV": {"r²SCAN+rVV10": -0.08}}, {"quantity": "reaction energy before anything leaves", "definition": "The energy of the path's end less that of the reactants apart.", "eV": {"r²SCAN+rVV10": -0.88, "CCSD(T) on a cluster": -0.83, "HSE06-D3(BJ)": -0.88, "rev-vdW-DF2": -0.9, "RPBE": -0.63, "ωB97M-V": -0.86, "r²SCAN+rVV10 in VASP": -0.87}, "agreement": "The slab's 4 methods with dispersion agree on the sign, and span 0.04 eV, or 5% of r²SCAN+rVV10's value. RPBE, without dispersion, has the same sign as r²SCAN+rVV10.", "zero_point_term_to_add_eV": {"r²SCAN+rVV10": -0.02}}, {"quantity": "desorption energy of what leaves", "definition": "The energy of the products apart less that of the path's end. It includes the surface's relaxation afterwards, and no barrier to it was searched for.", "eV": {"r²SCAN+rVV10": 0.03, "CCSD(T) on a cluster": 0.05, "HSE06-D3(BJ)": 0.06, "rev-vdW-DF2": 0.05, "RPBE": -0.03, "ωB97M-V": 0.06, "r²SCAN+rVV10 in VASP": 0.04}, "agreement": "The slab's 4 methods with dispersion agree on the sign, and span 0.03 eV.", "zero_point_term_to_add_eV": {"r²SCAN+rVV10": -0.06}}], "rate_constants": {"about": "log₁₀ of rates in s⁻¹ over one saddle at one site, by harmonic transition-state theory. Each takes its method's energies, and r²SCAN+rVV10's quantum vibrations of the atoms that the zero-point terms cover, with those under 50 cm⁻¹ raised to that. The spread is that of the methods with dispersion. It isn't the whole error, since tunnelling, other paths, anharmonic motion and the other atoms' entropy are left out. None is given where a barrier is too low for the theory, or from a molecule that the method binds by under 3kT. They haven't been checked against measurements, and aren't rates of growth or etching.", "tables": [{"of": "From the gas over the saddle. It's for a free site and an ideal gas at 1 Torr, and holds while adsorbed molecules mostly desorb again. None is given where they would mostly fill the site.", "rates": [{"celsius": 25, "log10_per_second": {"r²SCAN+rVV10": -14.6, "CCSD(T) on a cluster": -18.6, "HSE06-D3(BJ)": -14.5, "rev-vdW-DF2": -13.5, "RPBE": -22.9, "ωB97M-V": -16.7}, "spread_in_decades": 5.1}, {"celsius": 250, "log10_per_second": {"r²SCAN+rVV10": -6.9, "CCSD(T) on a cluster": -9.1, "HSE06-D3(BJ)": -6.8, "rev-vdW-DF2": -6.2, "RPBE": -11.6, "ωB97M-V": -8.1}, "spread_in_decades": 2.9}, {"celsius": 600, "log10_per_second": {"r²SCAN+rVV10": -2.6, "CCSD(T) on a cluster": -4.0, "HSE06-D3(BJ)": -2.6, "rev-vdW-DF2": -2.3, "RPBE": -5.5, "ωB97M-V": -3.3}, "spread_in_decades": 1.7}]}, {"of": "From the path's start over the saddle. The molecule can desorb instead, so this doesn't rank gases by how readily they react.", "rates": [{"celsius": 25, "log10_per_second": {"r²SCAN+rVV10": -7.9, "CCSD(T) on a cluster": -12.2, "HSE06-D3(BJ)": -8.7, "rev-vdW-DF2": -6.9, "RPBE": null, "ωB97M-V": -10.3}, "spread_in_decades": 5.3}, {"celsius": 250, "log10_per_second": {"r²SCAN+rVV10": 0.7, "CCSD(T) on a cluster": -1.7, "HSE06-D3(BJ)": 0.3, "rev-vdW-DF2": 1.3, "RPBE": null, "ωB97M-V": -0.6}, "spread_in_decades": 3.0}]}]}, "notes": ["A separate search over sites and conformers found no product of this equation alone that lies more than 0.05 eV below this path's."], "states": {"about": "All of these are r²SCAN+rVV10's, unless a key names another method. An atom's number is its place in the cell, and a bonded neighbour is any atom within about 1.3 times the sum of the covalent radii, which at a saddle can be a mere contact. Energies count from the surface before the step, with any arriving gas far away. An imaginary wavenumber is from DFT's curvature along a direction that the optimiser's model gave, so its size is a lower limit. Stiff vibrations are the harmonic ones above 1300 cm⁻¹, of the atoms around the reacting bonds alone. Bader's charges are left out where their basins were doubtful, and on a slab with covalent bonds between like atoms, where their signs can mislead. Löwdin's are on another scale, and are too positive by the electrons that their orbitals miss, as their mean shows. A slab's gap and edges are those of the whole thin slab at its k-points, surface states and underside included, so they aren't the material's own. Those points omit Γ, so they can overstate even the slab's gap, and serve only to compare states. Where a molecule has no bound empty level, its LUMO is a state of its box. The dipole is the whole cell's, and is positive where its positive end is on top.", "in_order": [{"state": "the surface before the step", "is": "a minimum", "lengths_Å": {"Si49–H73": 1.49}, "stiff_vibrations_per_cm": [2154, 2161], "bonded_neighbours_Å": {"Si49": "H73 1.49, Si41 2.36, Si48 2.36, Si52 2.41", "H73": "Si49 1.49"}, "loewdin_charges_e": {"Si49": 0.15, "H73": -0.04, "mean of all atoms": 0.04}, "gap_eV": {"r²SCAN+rVV10": 1.69, "HSE06-D3(BJ)": 2.12}, "band_edges_from_the_vacuum_eV": {"r²SCAN+rVV10": {"highest_filled": -5.24, "lowest_empty": -3.56}, "HSE06-D3(BJ)": {"highest_filled": -5.49, "lowest_empty": -3.37}}, "dipole_e_Å": 0.04}, {"state": "the arriving gas", "is": "a molecule of HCl", "lengths_Å": {"Cl81–H82": 1.28}, "stiff_vibrations_per_cm": [2972], "bonded_neighbours_Å": {"Cl81": "H82 1.28", "H82": "Cl81 1.28"}, "loewdin_charges_e": {"Cl81": -0.19, "H82": 0.28, "mean of all atoms": 0.05}, "homo_lumo_gap_eV": {"r²SCAN+rVV10": 7.77, "HSE06-D3(BJ)": 8.29}}, {"state": "the path's start", "is": "a minimum", "energy_eV": -0.17, "lengths_Å": {"Si49–Cl81": 4.08, "H73–H82": 1.79, "Cl81–H82": 1.29, "Si49–H73": 1.5}, "stiff_vibrations_per_cm": [2088, 2160, 2786], "bonded_neighbours_Å": {"Si49": "H73 1.50, Si41 2.35, Si48 2.36, Si52 2.40", "H73": "Si49 1.50", "Cl81": "H82 1.29", "H82": "Cl81 1.29"}, "loewdin_charges_e": {"Si49": 0.15, "H73": -0.08, "Cl81": -0.19, "H82": 0.25, "mean of all atoms": 0.04}, "gap_eV": {"r²SCAN+rVV10": 1.68, "HSE06-D3(BJ)": 2.11}, "dipole_e_Å": -0.05}, {"state": "the saddle", "is": "a saddle", "energy_eV": 1.06, "lengths_Å": {"Si49–Cl81": 2.68, "H73–H82": 0.86, "Cl81–H82": 1.82, "Si49–H73": 1.76}, "angles_deg": {"H82–Cl81–Si49": 44, "H73–Si49–Cl81": 70, "Cl81–H82–H73": 162, "Si49–H73–H82": 84}, "imaginary_wavenumber_per_cm": 606, "stiff_vibrations_per_cm": [1330, 2147, 2672], "bonded_neighbours_Å": {"Si49": "H73 1.76, H82 1.88, Si41 2.34, Si48 2.34, Si52 2.42, Cl81 2.68", "H73": "H82 0.86, Si49 1.76", "Cl81": "Si49 2.68", "H82": "H73 0.86, Si49 1.88"}, "loewdin_charges_e": {"Si49": 0.37, "H73": 0.03, "Cl81": -0.48, "H82": 0.18, "mean of all atoms": 0.04}, "gap_eV": {"r²SCAN+rVV10": 1.62, "HSE06-D3(BJ)": 2.05}, "dipole_e_Å": -0.04}, {"state": "the path's end", "is": "a minimum", "energy_eV": -0.88, "lengths_Å": {"Si49–Cl81": 2.09, "H73–H82": 0.74, "Cl81–H82": 3.07, "Si49–H73": 4.36}, "stiff_vibrations_per_cm": [2169, 4401], "bonded_neighbours_Å": {"Si49": "Cl81 2.09, Si48 2.35, Si41 2.35, Si52 2.41", "H73": "H82 0.74", "Cl81": "Si49 2.09", "H82": "H73 0.74"}, "loewdin_charges_e": {"Si49": 0.37, "H73": 0.03, "Cl81": -0.24, "H82": 0.04, "mean of all atoms": 0.04}, "gap_eV": {"r²SCAN+rVV10": 1.66, "HSE06-D3(BJ)": 2.1}, "dipole_e_Å": -0.1}, {"state": "the surface after the step", "is": "a minimum", "lengths_Å": {"Si49–Cl81": 2.08}, "stiff_vibrations_per_cm": [2164], "bonded_neighbours_Å": {"Si49": "Cl81 2.08, Si41 2.35, Si48 2.35, Si52 2.41", "Cl81": "Si49 2.08"}, "loewdin_charges_e": {"Si49": 0.37, "Cl81": -0.25, "mean of all atoms": 0.04}, "gap_eV": {"r²SCAN+rVV10": 1.67, "HSE06-D3(BJ)": 2.1}, "band_edges_from_the_vacuum_eV": {"r²SCAN+rVV10": {"highest_filled": -5.45, "lowest_empty": -3.78}, "HSE06-D3(BJ)": {"highest_filled": -5.71, "lowest_empty": -3.61}}, "dipole_e_Å": -0.1}, {"state": "the leaving gas", "is": "a molecule of H₂", "lengths_Å": {"H73–H82": 0.74}, "stiff_vibrations_per_cm": [4427], "bonded_neighbours_Å": {"H73": "H82 0.74", "H82": "H73 0.74"}, "loewdin_charges_e": {"H73": 0.04, "H82": 0.04, "mean of all atoms": 0.04}, "homo_lumo_gap_eV": {"r²SCAN+rVV10": 10.91, "HSE06-D3(BJ)": 11.48}}]}, "structures": {"about": "Positions in Å of the reacting groups and the atoms that hold them, with the vacuum along +z. The minima and saddles are r²SCAN+rVV10's. The slab is periodic in its plane, so two bonded atoms may be printed a cell apart.", "the path's start": "Si41 4.16 6.73 13.71; Si48 1.43 3.99 13.74; Si49 3.25 4.92 14.92; Si52 4.94 3.21 14.94; H73 2.91 5.30 16.33; Cl81 0.00 5.43 17.33; H82 1.23 5.36 16.95", "the saddle": "Si41 4.18 6.74 13.71; Si48 1.41 3.97 13.71; Si49 3.26 4.90 14.80; Si52 4.97 3.19 14.88; H73 3.40 4.77 16.55; Cl81 1.56 6.59 16.00; H82 2.79 5.37 16.55", "the path's end": "Si41 4.16 6.73 13.72; Si48 1.42 3.99 13.71; Si49 3.22 4.93 14.91; Si52 4.93 3.22 14.95; H73 6.11 5.23 18.17; Cl81 2.64 5.48 16.83; H82 5.41 5.49 18.16"}, "run_times": ["search for the step's paths with the learned potential PET-MAD and D3(BJ) (82 atoms): 932 s on 16 vCPUs (AMD EPYC).", "starts for a second search with the learned potential PET-MAD and D3(BJ) (82 atoms): 238 s on 8 vCPUs (AMD EPYC).", "searches for saddles and their ends with a learned potential, and not DFT (82 atoms): 30 s on one shared H100.", "single points on a second search's paths with the learned potential PET-MAD and D3(BJ) (82 atoms): 55 s on 4 vCPUs (AMD EPYC).", "r²SCAN+rVV10 relaxation in our DFT code, with the learned potential PET-MAD choosing the steps, 6 runs (80 to 82 atoms): 27 to 215 s each on 16 vCPUs (AMD EPYC, Intel Xeon).", "r²SCAN+rVV10 single point in our DFT code, with a search for lower electronic states, 9 runs (80 to 82 atoms): 40 to 59 s each on 16 vCPUs (AMD EPYC).", "r²SCAN+rVV10 relaxation of a molecule in our DFT code, with the learned potential PET-MAD choosing the steps, 2 runs (2 atoms): 11 to 15 s each on 8 vCPUs (AMD EPYC).", "r²SCAN+rVV10 single point of a molecule in our DFT code, with a search for lower electronic states, 2 runs (2 atoms): 14 to 22 s each on 8 vCPUs (AMD EPYC).", "r²SCAN+rVV10 search for saddles and their ends in our DFT code, with the learned potential PET-MAD choosing the steps (82 atoms): 519 s on 16 vCPUs (AMD EPYC).", "search for the lowest product with the learned potential PET-MAD and D3(BJ) (82 atoms): 75 s on 16 vCPUs (AMD EPYC).", "first guesses at the step's saddles with the learned potential PET-MAD and D3(BJ) (82 atoms): 184 s on 16 vCPUs (Intel Xeon).", "relaxations with a learned potential, and not DFT (80 atoms): 12 s on one shared H100.", "checks of the proposed structures with the learned potential PET-MAD and D3(BJ) (82 atoms): 19 s on 8 vCPUs (AMD EPYC).", "rev-vdW-DF2 single point of a molecule in our DFT code, with a search for lower electronic states, 2 runs (2 atoms): 8 to 12 s each on 8 vCPUs (AMD EPYC).", "RPBE single point of a molecule in our DFT code, with a search for lower electronic states, 2 runs (2 atoms): 5 to 6 s each on 8 vCPUs (AMD EPYC).", "HSE06-D3(BJ) single point of a molecule in our DFT code, with a search for lower electronic states, 2 runs (2 atoms): 11 s each on 8 vCPUs (AMD EPYC).", "ωB97M-V single point of a molecule in our DFT code, with a search for lower electronic states, 2 runs (2 atoms): 29 s each on 8 vCPUs (AMD EPYC).", "rev-vdW-DF2 single point in our DFT code, with a search for lower electronic states (80 atoms): 26 s on 16 vCPUs (AMD EPYC).", "RPBE single point in our DFT code, with a search for lower electronic states (80 atoms): 30 s on 16 vCPUs (AMD EPYC).", "HSE06-D3(BJ) single point in our DFT code, with a search for lower electronic states (80 atoms): 15 s on one H200.", "ωB97M-V single point in our DFT code, with a search for lower electronic states (80 atoms): 29 s on one H200.", "rev-vdW-DF2 single points on 4 structures in our DFT code, with a search for lower electronic states (82 atoms): 156 s on 16 vCPUs (AMD EPYC).", "RPBE single points on 4 structures in our DFT code, with a search for lower electronic states (82 atoms): 93 s on 16 vCPUs (AMD EPYC).", "HSE06-D3(BJ) single points on 4 structures in our DFT code, with a search for lower electronic states (82 atoms): 76 s on one H200.", "ωB97M-V single points on 4 structures in our DFT code, with a search for lower electronic states (82 atoms): 120 s on one H200.", "r²SCAN+rVV10 force constants by finite differences in our DFT code, 5 runs (80 to 82 atoms): 167 to 295 s each on 16 vCPUs (AMD EPYC).", "r²SCAN+rVV10 force constants by finite differences in our DFT code, 2 runs (2 atoms): 21 to 24 s each on 8 vCPUs (AMD EPYC).", "single points of a molecule or a capped cluster in HSE06-D3(BJ), ωB97M-V, r²SCAN+rVV10, in a triple-zeta basis, in our DFT code, 7 runs (2 to 16 atoms): 3 to 11 s each on 8 vCPUs (AMD EPYC).", "CCSD(T) of a molecule or a capped cluster in a triple-zeta basis, with MP2 in a quadruple-zeta one, in our DFT code, 7 runs (2 to 16 atoms): 4 to 76 s each on 8 vCPUs (AMD EPYC)."]}